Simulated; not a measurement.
{"formula": "CaRuSn2", "space_group": "Cmcm", "property": "electric field gradients and quadrupole couplings", "method": {"name": "r²SCAN", "program": "dft", "known_error": "In our tests on 74 crystals, 83 quadrupole couplings of various elements lay typically 10% from the measured ones, and within 25% four times in five, though small ones can be far off."}, "notes": ["The gradients are for atoms at rest. Vzz is the tensor's principal value of largest size. A coupling is the size of eQVzz/h, for the isotope's tabulated quadrupole moment Q (Stone, IAEA, INDC(NDS)-0833, 2021).", "Spin–orbit coupling is left out, which can move the gradients at and beside Sn. In our tests it moved some heavy elements' by next to nothing, and Bi's in Bi₂Se₃ by over half."], "caution": "Some of these results are doubtful; see the notes after them.", "structure": {"cell": {"a": 4.309, "b": 10.938, "c": 7.585}, "sites": [["Ca", "4c", 0, 0.0641, 0.25], ["Ru", "4c", 0, 0.7878, 0.25], ["Sn", "8f", 0, 0.3519, 0.0476]], "relaxed_in": "r²SCAN", "starting_structure": "a calculated one from the Alexandria database"}, "values": {"sites": {"Ca": {"Vzz_1e21_V_per_m2": -2.98, "asymmetry": 0.83, "Vzz_axis": "along b (towards a neighbouring Ru)", "isotope": "43Ca", "quadrupole_coupling_size_MHz": 2.94, "highest_NQR_line_MHz": 0.583}, "Ru": {"Vzz_1e21_V_per_m2": -1.95, "asymmetry": 0.32, "isotope": "101Ru", "quadrupole_coupling_size_MHz": 21.6, "highest_NQR_line_MHz": 6.37}, "Sn": {"Vzz_1e21_V_per_m2": 16.6, "asymmetry": 0.17}}}, "ground_state": {"method": "r²SCAN", "program": "dft", "energy_above_hull_meV_per_atom": 14, "magnetic_order": "none"}, "notes_on_the_results": {"notes": ["At Ru and Sn, a coarser mesh of k-points may change the gradient by up to a quarter, or by 0.04 × 10²¹ V/m² where it is small.", "Where the asymmetry is near 1, Vzz's sign and axis say little."]}, "run_times": {"this_property": ["r²SCAN single point with electric field gradients, 2 runs (8 atoms): 12 s (1,080 k-points) and 19 s (2,240 k-points) on 16 vCPUs (AMD EPYC)."]}}